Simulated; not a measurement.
{"formula": "Hg2SICl", "space_group": "C2/m", "property": "refractive index and optical absorption", "method": {"name": "r²SCAN+rVV10 by independent particles, moved to HSE06's gap, without excitons, local fields, phonons or spin–orbit coupling", "program": "dft", "known_error": "In our tests on 54 crystals with direct gaps over 1.2 eV, it missed the refractive index measured below the gap by 3% on average, while Abbe numbers were about a quarter too high, and absorption near the edge was often only half the measured."}, "notes": ["Local fields would lower the index and the absorption most for light polarised perpendicular to its chains. If p, d or f levels of Hg and I form a band edge, spin–orbit coupling mixes them, which can shrink the spread between polarisations.", "The onsets share the error of HSE06's gap. In our tests on 150 semiconductors to which it gave 1 to 4 eV, HSE06 missed the measured gap by 0.3 eV on average, and was up to about 1 eV too narrow in ionic ones.", "The remaining notes are on the crystal's structure and ground state.", "The gap in r²SCAN+rVV10 is typically 20 to 30% too narrow, by our tests."], "caution": "Some of these results are doubtful; see the notes after them.", "structure": {"cell": {"a": 13.612, "b": 4.266, "c": 10.949, "beta": 110.37}, "sites": [["Hg", "4i", 0.0645, 0, 0.3526], ["Hg", "4i", 0.3494, 0, 0.1464], ["S", "4i", 0.4663, 0, 0.7757], ["I", "4i", 0.1755, 0, 0.6182], ["Cl", "4i", 0.1637, 0, 0.0596]], "relaxed_in": "r²SCAN+rVV10", "starting_structure": "a calculated one from the Alexandria database"}, "values": {"refractive_index_at_long_wavelengths": 2.35, "electronic_permittivity": 5.51, "refractive_index_at_589_nm": 2.56, "refractive_index_at_589_nm_by_polarisation": {"at 29° from a": 2.4, "along b": 2.63, "at 49° from c": 2.65}, "birefringence_at_long_wavelengths": 0.217, "birefringence_at_589_nm": 0.251, "abbe_number": null, "onset_of_direct_absorption_at_1_per_μm_eV": 2.26, "onset_above_band_gap_eV": 0.16, "onset_of_direct_absorption_at_10_per_μm_eV": 2.99, "direct_absorption_at_589_nm_per_μm": 0, "efficiency_of_an_ideal_solar_cell_0.5_μm_thick_by_direct_absorption_percent": 15.4}, "ground_state": {"method": "r²SCAN+rVV10", "program": "dft", "energy_above_hull_meV_per_atom": 64, "magnetic_order": "none"}, "notes_on_the_results": {"notes": ["Every transition is moved up by 0.65 eV, which makes the least direct gap 2.17 eV, as in HSE06. The band gap in HSE06 is 2.10 eV, and without phonons nothing is absorbed between the two.", "The transition across r²SCAN+rVV10's least direct gap, at Γ, is allowed: its Kane energy 2|p|²/m is 1.06 eV, as a mean over polarisations.", "Some polarisation reaches 1 per μm at 2.18 eV, and at 2.84 eV all of them do, a spread of 0.66 eV. The first polarisation lies along b and the last at 34° from a, 90° apart.", "Up to 9 eV, the mean ε₂, smoothed by 0.1 eV, has peaks of 6.2 at 4.7 eV and 6.6 at 6.8 eV.", "The mean index rises by 0.2030 from 656 to 486 nm, for an Abbe number of 7.7, which doesn't count, since the crystal absorbs at or near those wavelengths.", "Sunlight (AM1.5G) offers 12.4 mA/cm² above the band gap of 2.10 eV, of which a film 500 nm thick on a mirror, with no reflection at its front, absorbs 9.3 by direct transitions. With only the radiative loss of a perfect absorber with that gap, a film's efficiency would be 15.4%.", "Spin–orbit coupling, which is left out, narrows the least direct gap by 0.16 eV, and may move the onsets by as much. The absorption at 589 nm could then be much stronger."]}, "run_times": {"this_property": ["HSE06 single point with band energies (10 atoms, 54 k-points, bands at 2 k-points): 37 s on 16 vCPUs (Intel Xeon).", "r²SCAN+rVV10 single point with independent-particle optics (10 atoms, 54 k-points, 123 bands, k·p interpolation between the k-points): 1.7 min on 4 vCPUs (Intel Xeon).", "r²SCAN+rVV10 single point with independent-particle optics (10 atoms, 54 k-points, 1 k-point for the optics, 20 empty bands): 48 s on 4 vCPUs (Intel Xeon).", "Together these used 20 vCPU-minutes."]}}